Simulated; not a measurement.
{"formula": "Sn3Se2S2", "space_group": "C2/m", "property": "Raman spectrum", "method": {"name": "harmonic modes at Γ, from force constants by displacements in r²SCAN+rVV10, and Born charges and Raman tensors by perturbation theory in r²SCAN, with Placzek's formula for a powder's areas at 532 nm and 300 K, off resonance", "program": "The DFT code, with our own scripts for the modes, their symmetries and their areas", "known_error": "In our tests on 40 insulators, half of 110 measured Raman lines were met within 1.4%, and nine in ten within 7%; the line of largest area was the one that is measured strongest in 8 of 10 crystals (whose spectra we took from memory), and no efficiency was set against a measured one."}, "notes": ["Strongest means of largest area. Widths aren't calculated, and a narrow line may stand taller.", "Only a few kinds of bond are examined in naming a mode's motion, so it may also stretch others.", "The values leave out spin–orbit coupling."], "caution": "Some of these results are doubtful; see the notes after them.", "structure": {"cell": {"a": 12.36, "b": 3.861, "c": 9.126, "beta": 116.39}, "sites": [["Sn", "2a", 0, 0, 0], ["Sn", "4i", 0.206, 0, 0.7266], ["Se", "4i", 0.1508, 0, 0.3156], ["S", "4i", 0.3713, 0, 0.0372]], "relaxed_in": "r²SCAN+rVV10", "starting_structure": "a calculated one from the Alexandria database"}, "values": {"lines_allowed_by_symmetry": 9, "strongest_line_cm-1": 285, "strongest_line_percent_of_area": 27, "strongest_line_efficiency_1e-9_per_cm_per_sr": 9300, "total_efficiency_1e-9_per_cm_per_sr": 34000, "lines": [{"frequency_cm-1": 49, "symmetry": "Bg", "area_percent_of_strongest": null, "kinetic_energy_and_motion": "Sn 71%, Se 29%"}, {"frequency_cm-1": 51, "symmetry": "Ag", "area_percent_of_strongest": 79, "kinetic_energy_and_motion": "Sn 69%, Se 29%"}, {"frequency_cm-1": 85, "symmetry": "Ag", "area_percent_of_strongest": 48, "kinetic_energy_and_motion": "Sn 82%"}, {"frequency_cm-1": 137, "symmetry": "Bg", "area_percent_of_strongest": 7, "kinetic_energy_and_motion": "Se 71%, Sn 29%; stretches Sn–Se"}, {"frequency_cm-1": 166, "symmetry": "Ag", "area_percent_of_strongest": 29, "kinetic_energy_and_motion": "Se 80%; stretches Sn–Se"}, {"frequency_cm-1": 181, "symmetry": "Ag", "area_percent_of_strongest": 57, "kinetic_energy_and_motion": "Se 73%, Sn 25%; stretches Sn–Se"}, {"frequency_cm-1": 226, "symmetry": "Bg", "area_percent_of_strongest": 4, "kinetic_energy_and_motion": "S 99%; stretches Sn–S"}, {"frequency_cm-1": 242, "symmetry": "Ag", "area_percent_of_strongest": 40, "kinetic_energy_and_motion": "S 88%; stretches Sn–S"}, {"frequency_cm-1": 285, "symmetry": "Ag", "area_percent_of_strongest": 100, "kinetic_energy_and_motion": "S 97%; stretches Sn–S"}], "optical_modes_by_where_symmetry_allows_them": {"Raman": "6Ag + 3Bg", "infrared": "3Au + 6Bu"}, "mean_electronic_permittivity": 8.33}, "ground_state": {"method": "r²SCAN+rVV10", "program": "dft", "energy_above_hull_meV_per_atom": 44, "magnetic_order": "none"}, "notes_on_the_results": {"notes": ["Its lines under 50 cm⁻¹ aren't counted among the strongest, in the shares or in the efficiencies. They lie close to the laser's own line, and their areas go nearly as the inverse square of an unsure frequency. As calculated, and in percent of the strongest line above 50 cm⁻¹, the area is 22 at 49 cm⁻¹.", "The line at 51 cm⁻¹ is 79% as strong as the strongest, so the calculation's error could make them change places.", "In the vibration at 285 cm⁻¹, with the largest move of an atom taken as 0.1 Å, the first-order changes of length include −0.01 to +0.07 Å for Sn–S (2.62 to 2.66 Å long, and changing most at 2.62).", "For the three strongest lines above 50 cm⁻¹, the sites with at least 15% of the kinetic energy are: S (97%) in the Ag line at 285 cm⁻¹; Sn2 (69%) and Se (29%) in the Ag line at 51 cm⁻¹; Se (73%) and Sn2 (25%) in the Ag line at 181 cm⁻¹. An element's sites are numbered in the structure's order.", "With a least direct gap of only 0.98 eV in r²SCAN+rVV10, the Raman strengths are rough, and in our test a gap of 1.2 eV gave ZnO the wrong strongest line. They grow fast as a gap narrows, so any error in the gap shows in them, and a laser of 2.33 eV that is near the real gap, or above it, gives other strengths, by resonance.", "In its harmonic spectrum, by frozen waves, a mode at Γ or on the zone's boundary is too soft, beside the calculation's noise, to be sure of its frequency or that it's real.", "The remaining notes are on the crystal's structure and ground state.", "The crystal's relaxation began in space group P-1 with 7 atoms in the primitive cell, and ended within 0.03 Å of the higher symmetry of space group C2/m.", "At its size, the gap in r²SCAN+rVV10 is typically 20 to 40% too narrow, by our tests, and can be under half the real one."]}, "run_times": {"this_property": ["r²SCAN+rVV10 finite-difference Γ-point phonons with their ground state (7 atoms, 120 k-points): 95 s on 16 vCPUs (AMD EPYC).", "r²SCAN DFPT permittivity and Born charges with their ground state (7 atoms, 120 k-points, further k-points of its own for the field's response): 1.7 min on 16 vCPUs (AMD EPYC).", "r²SCAN DFPT Raman tensors and χ⁽²⁾ with their ground state (7 atoms, 72 k-points, 9×9×9 k-mesh for the density and further k-points of its own for the field's response): 11 min on 16 vCPUs (Intel Xeon).", "Together these used 3.9 vCPU-hours."]}}